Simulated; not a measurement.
{"formula": "Ag2InGa", "space_group": "R3m", "property": "electric field gradients and quadrupole couplings", "method": {"name": "r²SCAN", "program": "dft", "known_error": "In our tests on 74 crystals, 83 quadrupole couplings of various elements lay typically 10% from the measured ones, and within 25% four times in five, though small ones can be far off."}, "notes": ["The gradients are for atoms at rest. Vzz is the tensor's principal value of largest size. A coupling is the size of eQVzz/h, for the isotope's tabulated quadrupole moment Q (Stone, IAEA, INDC(NDS)-0833, 2021). A site's number counts its element's sites in the structure's order.", "Spin–orbit coupling is left out, which can move the gradients at and beside In. In our tests it moved some heavy elements' by next to nothing, and Bi's in Bi₂Se₃ by over half."], "caution": "Some of these results are doubtful; see the notes after them.", "values": {"sites": {"Ag1": {"Vzz_1e21_V_per_m2": -1.45, "asymmetry": 0.0}, "Ag2": {"Vzz_1e21_V_per_m2": -1.1, "asymmetry": 0.0}, "In": {"Vzz_1e21_V_per_m2": -5.96, "asymmetry": 0.0, "isotope": "115In", "quadrupole_coupling_size_MHz": 111, "highest_NQR_line_MHz": 18.6}, "Ga": {"Vzz_1e21_V_per_m2": -5.94, "asymmetry": 0.0, "Vzz_axis": "along c", "isotope": "69Ga", "quadrupole_coupling_size_MHz": 24.6, "highest_NQR_line_MHz": 12.3}}}, "structure": {"cell": {"a": 3.105, "c": 27.173}, "sites": [["Ag", "3a", 0, 0, 0], ["Ag", "3a", 0, 0, 0.1765], ["In", "3a", 0, 0, 0.4217], ["Ga", "3a", 0, 0, 0.5883]], "relaxed_in": "r²SCAN", "starting_structure": "a calculated one from the Alexandria database"}, "ground_state": {"method": "r²SCAN", "program": "dft", "energy_above_hull_meV_per_atom": 91, "magnetic_order": "none"}, "notes_on_the_results": {"notes": ["By Löwdin's projections, Ga's p orbital along the axis of Vzz holds 0.94 electrons, and the two across it 0.66 each on average. These counts move charge from anions to cations, so they compare only between sites with like neighbours, and to about 0.03 electron. In our tests such counts followed large changes of a gradient, but not always those of about 10%.", "At Ag1, Ag2 and In, a coarser mesh of k-points may change the gradient by up to a quarter, or by 0.04 × 10²¹ V/m² where it is small."]}, "run_times": {"this_property": ["r²SCAN single point with electric field gradients (4 atoms, 16,000 k-points): 28 s on 16 vCPUs (AMD EPYC).", "r²SCAN single point with electric field gradients (4 atoms, 5,292 k-points): 33 s on 4 vCPUs (AMD EPYC).", "r²SCAN single point (4 atoms, 2,646 k-points): 31 s on 4 vCPUs (AMD EPYC).", "Together these used 12 vCPU-minutes."]}}